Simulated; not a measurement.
{"material": "amorphous Bi₄₉Ti₃₁Nb₂₀ oxide", "nominal_atomic_percent": {"Bi": 17.16, "Nb": 7.01, "O": 64.97, "Ti": 10.86}, "how_its_cells_were_made": "The learned potential PET-MAD-S 1.6 cooled 6 melts of about 100 atoms (starting temperature 3400 to 3900 K) at 75 to 85 K/ps, with its pressure corrected to DFT's, to 45% of their starting temperature, and then to 300 K in a few ps. VASP, in r²SCAN+rVV10 without spin, then relaxed each glass's atoms and volume at 0 K. Springs kept the hot anions from pairing. So fast a quench leaves more disorder than a real glass has, and the composition may really crystallise or unmix.", "cell": "Number 6 of 6. One cell's values scatter about the glass's.", "atoms_in_the_cell": {"Bi": 17, "Nb": 7, "O": 65, "Ti": 11}, "structure": {"method": "A learned potential's quench, last relaxed in r²SCAN+rVV10 by our DFT code.", "cubic_cell_side_angstrom": 11.279, "positions_angstrom": {"Bi": [[8.65, 9.26, 2.42], [3.12, 5.89, 7.22], [11.12, 2.63, 5.28], [2.52, 9.29, 8.77], [5.04, 9.9, 3.48], [9.64, 11.15, 8.84], [10.96, 9.43, 6.21], [3.36, 4.94, 3.51], [9.0, 4.78, 0.31], [7.02, 6.82, 8.7], [4.51, 2.01, 1.31], [6.19, 6.92, 1.69], [6.28, 9.47, 10.71], [3.05, 4.87, 10.79], [8.61, 5.78, 4.65], [8.94, 3.62, 7.83], [1.17, 11.23, 0.11]], "Nb": [[3.05, 8.0, 1.18], [4.56, 0.92, 9.61], [7.09, 9.55, 6.33], [5.09, 2.81, 5.61], [10.81, 6.73, 8.36], [0.63, 7.02, 4.24], [1.64, 2.53, 8.18]], "O": [[1.13, 5.88, 8.26], [3.16, 0.84, 10.91], [4.37, 4.55, 5.39], [8.49, 1.67, 3.28], [2.14, 9.62, 6.67], [10.9, 2.58, 3.07], [8.25, 8.69, 0.31], [10.49, 5.94, 3.73], [1.83, 0.85, 7.37], [4.38, 5.05, 8.83], [10.9, 11.14, 2.4], [2.0, 3.39, 3.87], [10.99, 2.8, 7.78], [7.79, 10.98, 9.92], [0.21, 1.82, 0.74], [2.62, 3.58, 1.34], [1.3, 3.27, 9.96], [9.75, 0.97, 5.7], [3.69, 2.31, 8.71], [9.21, 2.71, 0.58], [8.86, 7.87, 9.14], [2.99, 10.29, 4.23], [9.35, 5.75, 7.6], [4.71, 3.47, 10.95], [1.01, 0.31, 4.9], [2.2, 3.73, 6.98], [6.56, 8.89, 7.98], [4.34, 7.98, 2.78], [7.78, 4.58, 3.03], [1.98, 9.48, 1.9], [8.53, 0.31, 1.06], [9.97, 4.2, 9.79], [2.08, 0.92, 2.35], [2.12, 6.14, 4.9], [6.28, 1.91, 9.45], [4.03, 1.28, 5.69], [7.34, 0.11, 6.69], [6.34, 7.13, 10.67], [6.41, 9.14, 1.76], [4.35, 10.66, 8.66], [1.78, 7.3, 11.18], [5.64, 8.94, 5.25], [3.95, 9.07, 0.03], [5.16, 3.11, 3.41], [7.63, 10.51, 4.28], [0.05, 8.57, 8.29], [1.5, 6.8, 2.43], [7.95, 7.35, 3.09], [11.03, 4.89, 1.0], [3.58, 7.65, 8.43], [9.12, 1.74, 9.66], [10.72, 6.71, 10.33], [8.75, 8.74, 6.12], [7.18, 4.53, 9.49], [10.48, 10.06, 10.51], [6.73, 2.46, 1.31], [5.73, 0.45, 0.04], [0.28, 0.96, 9.58], [10.44, 7.92, 1.25], [11.18, 7.29, 6.06], [0.4, 8.95, 4.07], [5.83, 3.3, 7.23], [6.85, 2.29, 4.98], [9.4, 3.88, 5.54], [3.99, 6.23, 0.97]], "Ti": [[7.06, 2.94, 3.05], [2.53, 11.26, 5.85], [1.37, 2.61, 2.32], [7.65, 1.25, 11.04], [9.77, 8.39, 10.7], [9.87, 1.34, 1.99], [5.63, 3.68, 9.15], [1.34, 10.58, 3.26], [8.1, 0.81, 5.04], [0.34, 6.62, 0.91], [10.83, 2.58, 10.36]]}}, "density": {"method": "The volume that VASP's r²SCAN+rVV10 gave after the learned potential's quench.", "known_error": "It was 4% from the measured density (root mean square) in 45 oxide glasses and dense films.", "g_per_cm3": 6.68}, "thermal_conductivity": {"method": "Calculated by the harmonic theory of Allen and Feldman, in r²SCAN+rVV10 without spin, by our plane-wave PAW DFT code. That relaxed the cell's atoms again at its volume, to 0.003 eV/Å, and found its force constants by perturbation theory, at 500 eV and Γ. They were interpolated to 4×4×4 wavevectors, with the long-ranged forces of the Born charges. A mode's diffusivity sums its couplings to the others by the heat flux, and we gave that sum's delta function a Gaussian's standard deviation of 0.97 meV, which is four spacings of the lower half of the modes. The modes have Bose–Einstein statistics, and the structure is frozen at every temperature. Anharmonicity, the long free paths of sound waves, any electrons' heat and a film's interfaces are left out.", "known_error": "It usually reads low, and it failed its check on films. For about 55 bulk oxide glasses at room temperature, it gave a median 0.8 of the measured value, and 0.65 to 1.1 for eight in ten. About a quarter of those were measured as diffusivities, which we multiplied by our own heat capacities. For 19 oxide and nitride films the median was 0.8 too, but that range was 0.5 to 1.6, and it predicted the changes between one laboratory's films no better than assuming none. In–Zn and In–Ga–Zn oxides read 0.45 to 0.75, and no oxide of Hf or Zr could be checked. Other temperatures are nearly unchecked, and the cold values can be much lower still, as Si₃N₄'s was at 100 K.", "at_300_k_w_per_m_k": 0.702, "along_x_y_and_z_at_300_k_w_per_m_k": [0.717, 0.661, 0.728], "by_temperature_w_per_m_k": {"100 K": 0.346, "150 K": 0.482, "200 K": 0.582, "250 K": 0.652, "300 K": 0.702, "400 K": 0.764, "500 K": 0.799, "600 K": 0.82}}, "dielectric_response": {"method": "Perturbation theory in r²SCAN+rVV10 by our DFT code, on a shifted 2×2×2 mesh, with the ions' part from the harmonic modes at Γ. One soft mode can dominate that part in a cell.", "known_error": "These weren't themselves checked against measurements. In 356 oxide cells both constants were a median 2% above those of a method in VASP, whose static constant erred by about 25% against measured oxides. That one was 1.6 to 1.8 times too high for five of nine films with much La or Zr, and only 0.4 to 0.6 of the four highest measured constants, those of Nb₂O₅, SrTa₂O₆, LaLuO₃ and a bismuth borate.", "electronic_dielectric_constant": 5.37, "static_dielectric_constant": 32.2, "mean_born_charges_e": {"Bi": 4.42, "Nb": 5.85, "O": -2.65, "Ti": 5.12}}, "run_times": ["r²SCAN+rVV10 relaxation, perturbation theory with a field and Allen–Feldman sums in our DFT code (100 atoms): 712 s on 16 vCPUs (AMD EPYC)."]}